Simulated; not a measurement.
{"formula": "Cd2(SO4)(OH)2", "space_group": "P2_1/c", "property": "spin–orbit splittings at the band edges", "method": {"name": "r²SCAN with spin–orbit coupling", "program": "dft", "known_error": "In our tests on 11 semiconductors with no atom heavier than tellurium, r²SCAN's split-off energies were typically 5% under the measured ones (in Carrier and Wei, arXiv:cond-mat/0403409), while its gaps are usually too narrow, and its spin splittings have had only one test against measurement (Sakano et al., arXiv:1205.3005)."}, "notes": ["The bands, and so the gap, were made self-consistent with spin–orbit coupling, with no atom moved.", "The crystal has an inversion, which with time reversal keeps every level twofold, so no band's spins are split.", "Coordinates of k are in the reciprocal axes of the conventional cell.", "The remaining notes are on the crystal's structure and ground state.", "The gap in r²SCAN is typically 20 to 30% too narrow, by our tests."], "values": {"r²SCAN_gap_without_the_coupling_eV": 3.49, "r²SCAN_gap_with_the_coupling_eV": 3.49, "valence_top_at": "near k = (0.5, 0.17, 0)", "conduction_bottom_at": "Γ", "valence_spin_splitting_meV": 0, "valence_spin_splitting_coefficient_α_eV_Å": 0, "conduction_spin_splitting_meV": 0, "conduction_spin_splitting_coefficient_α_eV_Å": 0}, "structure": {"cell": {"a": 6.958, "b": 7.56, "c": 11.439, "beta": 119.86}, "sites": [["Cd", "4e", 0.1553, 0.0353, 0.1676], ["Cd", "4e", 0.3273, 0.1663, 0.5026], ["H", "4e", 0.0775, 0.7146, 0.0457], ["H", "4e", 0.2348, 0.6746, 0.867], ["S", "4e", 0.3097, 0.0082, 0.7819], ["O", "4e", 0.0281, 0.1899, 0.9753], ["O", "4e", 0.1573, 0.5914, 0.312], ["O", "4e", 0.2462, 0.5154, 0.1389], ["O", "4e", 0.3029, 0.2002, 0.8088], ["O", "4e", 0.3199, 0.5687, 0.8756], ["O", "4e", 0.4608, 0.0587, 0.13]], "relaxed_in": "r²SCAN", "starting_structure": "a calculated one from the Materials Project"}, "ground_state": {"method": "r²SCAN", "program": "dft", "energy_above_hull_meV_per_atom": 0, "magnetic_order": "none"}, "notes_on_the_results": {"notes": ["Without the coupling, neither edge is a threefold level that lies clear of the other bands, so no split-off energy is given."]}, "run_times": {"this_property": ["r²SCAN+SOC single point with band energies (44 atoms, 24 k-points, with a search for the band edges over many further k-points): 39 s on 16 vCPUs (AMD EPYC)."]}}